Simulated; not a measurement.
{"material": "amorphous SiO₂/largely crystalline HfO₂ with an oxide layer of Cs", "family": "dipole layers between amorphous silica and largely crystalline hafnia", "design": {"dopant": "Cs", "codopant": null, "share": 50}, "added_cations_1e14_per_cm2": {"Cs": 7.26}, "method": "Learned potentials made this structure. NEP89 quenched the two films, and PET-MAD relaxed them, and then, with every mass set to 25 u, melted the middle of the stack at 5000 K, held it at 3200 K for 4.5 ps, cooled it to 1400 K in 9 ps and then to 100 K, and relaxed it. r²SCAN at 500 eV (PAW, Γ point, dipole correction) then relaxed it for up to 12 steps, towards 0.12 eV/Å. Atoms tagged 0 stayed where the potentials put them, and those tagged 2 moved as one body. The undoped stacks' and crystalline oxides' values were calculated beforehand in the DFT code, with the same PAW files. A threshold shift is the vacuum step of a blank, which is the same stack with a layer of HfO₂, less this stack's.", "check_against_measurements": "This method missed its check: for six elements, differences between mean shifts were 0.32 V off, where 0.25 was allowed and predicting no change gives 0.44. That supports a large change's direction, and not its size. The other quantities are unchecked. No measured shift was compared for Cs.", "limits": "There is no silicon channel, gate metal or fixed charge, and the layer was put at the interface by hand. The potentials have no explicit long-range electrostatics. PET-MAD's energies favour large dipoles more than r²SCAN's do, so it probably exaggerates differences between layers. The slab's free faces can set its gap. The melt's height is fixed by an assumed volume for each oxide, which the added thickness mostly repeats.", "note": "This is one small glass. Its step scatters from glass to glass by 0.6 to 1.2 V, depending on the layer, so only the mean of many is a prediction. A state's shares are as the DFT code divides it among the atoms, and another division would give other shares.", "zero_of_the_shifts": "The blank only adds HfO₂ to HfO₂, which should shift nothing, yet its vacuum step lies 0.26 ± 0.05 V from that of the stack with no layer, for an unknown cause. So the zero of these shifts is unsure by about that much, and those from the blank were mostly more negative than the measured ones.", "threshold_shift_of_all_cells_V": {"mean": -2.41, "standard_error": 0.131, "cells": 118, "mean_from_the_stack_with_no_layer": -2.133}, "r2SCAN": {"vacuum_step_hafnia_less_silica_eV": 1.883, "slab_gap_eV": 2.356, "highest_filled_state_shares": {"O": 0.92, "Si": 0.0, "Hf": 0.05, "Cs": 0.03}, "lowest_empty_state_shares": {"O": 0.69, "Si": 0.27, "Hf": 0.0, "Cs": 0.04}, "threshold_shift_V": -3.222, "largest_force_left_eV_per_angstrom": 0.504, "dopants": {"Cs": {"effective_coordination_number": 4.41, "oxygen_bond_angstrom": 3.006, "share_of_its_oxygens_on_Si": 0.55, "share_of_its_oxygens_on_Hf": 0.45}}, "Si_O_Si_bridges": 46, "oxygens_on_one_Si": 4, "O_O_bonds": 0}, "structure_from_the_learned_potentials": {"cell_angstrom": [10.5, 10.5, 31.0], "elements": "O Si O O O O Si O O O Si O O O Si O O Si O Si O Si O O O Si O Si Si O Si Si O O O O Si O O O O O Si O O O O O Si Si Si Si O O O O O O O O Si O O Si Si Si O O Si O Si O Hf O O O Hf Hf Hf O O O Hf Hf O O O Hf Hf O O Hf O O O O Hf O O Hf Hf Hf O O O O O O Hf O Hf O O O O O Hf O Hf Hf O Hf O Hf O O O O O O Hf O Hf O O O O O Hf Hf O O O O O Cs Cs Cs Cs O Cs O Cs O Cs Cs", "tags": "101011110110010110111010100010111101110000100001001010100100000101101100222222211122122112121111122112221122211121212121212121212211221212111211111111111111", "positions_angstrom": [[7.639, 2.18, 13.839], [9.276, 6.598, 9.043], [1.47, 10.41, 10.898], [2.996, 5.014, 5.326], [5.942, 1.986, 10.835], [8.979, 8.545, 12.019], [0.056, 4.953, 12.883], [9.947, 0.476, 12.471], [1.563, 6.036, 7.057], [8.607, 6.404, 10.514], [1.0, 0.973, 12.162], [9.256, 2.443, 7.61], [2.486, 1.594, 9.05], [7.662, 10.134, 13.664], [8.118, 1.306, 7.5], [7.745, 0.082, 11.092], [5.228, 5.102, 10.127], [5.619, 5.34, 8.597], [3.834, 0.648, 11.275], [2.789, 0.374, 10.082], [9.515, 3.764, 13.321], [3.418, 9.474, 7.58], [4.182, 3.197, 12.076], [8.483, 7.932, 8.525], [6.41, 0.742, 15.774], [4.455, 5.193, 6.029], [5.246, 6.572, 5.666], [1.819, 4.564, 6.393], [6.709, 0.887, 14.26], [4.248, 5.209, 7.687], [4.82, 1.721, 11.934], [1.185, 3.768, 10.45], [2.685, 4.506, 10.509], [0.251, 4.826, 11.242], [0.328, 7.123, 8.989], [5.88, 5.549, 14.766], [8.626, 10.079, 12.357], [1.116, 2.402, 11.332], [0.644, 3.569, 8.898], [4.739, 2.2, 7.743], [10.146, 8.079, 6.615], [4.772, 8.794, 7.004], [8.528, 6.985, 12.043], [6.522, 4.073, 8.078], [7.016, 1.912, 6.466], [3.622, 9.763, 9.183], [6.17, 6.789, 8.125], [5.359, 1.077, 13.302], [5.922, 2.996, 6.987], [5.887, 7.631, 6.751], [7.427, 1.546, 10.485], [8.675, 8.676, 7.099], [1.8, 0.9, 13.503], [8.685, 10.321, 7.148], [8.385, 2.623, 11.22], [0.257, 4.085, 6.29], [2.465, 3.141, 6.915], [9.616, 6.312, 13.008], [2.119, 8.528, 7.433], [7.323, 1.287, 8.914], [10.026, 3.853, 7.744], [3.101, 0.407, 6.847], [5.366, 3.873, 5.727], [6.085, 5.604, 13.231], [0.922, 7.451, 7.496], [8.11, 3.252, 12.729], [6.934, 4.345, 12.564], [9.201, 5.213, 8.144], [4.129, 4.618, 11.257], [7.008, 6.872, 12.616], [3.167, 1.871, 7.595], [7.318, 8.254, 6.261], [9.72, 2.46, 24.144], [8.365, 9.464, 25.605], [3.114, 5.96, 25.615], [8.365, 5.96, 25.606], [9.733, 5.959, 24.138], [7.063, 4.207, 25.244], [9.733, 9.461, 24.136], [9.476, 5.956, 22.027], [6.694, 0.693, 20.007], [5.634, 6.004, 18.157], [1.818, 7.71, 25.245], [7.07, 7.71, 25.236], [9.494, 7.65, 19.99], [8.306, 0.724, 23.654], [5.915, 2.462, 25.673], [0.286, 2.492, 20.416], [8.121, 7.76, 21.492], [3.057, 4.202, 23.664], [7.027, 5.967, 21.542], [1.81, 0.712, 25.252], [6.939, 9.492, 21.939], [6.742, 7.94, 19.948], [1.677, 5.937, 21.887], [1.453, 4.249, 19.944], [5.532, 9.486, 20.525], [0.662, 2.46, 25.674], [5.586, 4.208, 23.86], [5.536, 2.433, 20.488], [2.881, 4.248, 21.518], [4.48, 5.96, 24.142], [0.337, 4.208, 23.862], [5.925, 5.965, 25.664], [1.519, 0.952, 19.832], [9.496, 2.453, 21.999], [3.069, 7.712, 23.66], [5.584, 0.714, 23.86], [4.468, 2.462, 24.151], [1.705, 2.494, 21.843], [2.785, 0.719, 21.474], [4.202, 5.961, 21.928], [5.926, 9.459, 25.666], [1.507, 7.454, 19.867], [5.595, 7.712, 23.848], [9.51, 0.784, 19.986], [7.063, 0.713, 25.243], [6.723, 4.011, 19.919], [4.48, 9.462, 24.144], [0.251, 9.455, 19.9], [3.106, 2.463, 25.633], [2.836, 7.682, 21.471], [8.307, 4.201, 23.656], [8.068, 4.204, 21.486], [0.673, 5.964, 25.669], [4.191, 9.48, 22.044], [3.114, 9.463, 25.616], [4.224, 2.457, 22.025], [0.336, 0.714, 23.861], [3.055, 0.724, 23.665], [5.541, 5.946, 20.047], [6.975, 2.436, 21.884], [1.812, 4.207, 25.251], [8.357, 2.462, 25.624], [4.232, 0.705, 20.03], [0.347, 7.711, 23.851], [4.226, 7.827, 20.0], [8.32, 7.712, 23.651], [8.162, 0.678, 21.52], [0.258, 5.94, 20.46], [9.454, 9.474, 21.937], [0.672, 9.458, 25.667], [1.736, 9.461, 21.433], [4.237, 4.129, 20.019], [1.366, 5.098, 13.716], [9.848, 0.627, 16.028], [3.076, 10.452, 17.48], [1.88, 7.888, 12.727], [5.762, 8.522, 10.586], [4.573, 5.69, 12.419], [3.219, 3.328, 14.814], [9.478, 4.211, 20.015], [2.904, 6.309, 17.559], [0.469, 9.483, 18.017], [7.014, 3.861, 16.918], [7.417, 7.941, 17.124]]}, "structure_after_r2SCAN": {"cell_angstrom": [10.5, 10.5, 31.0], "elements": "O Si O O O O Si O O O Si O O O Si O O Si O Si O Si O O O Si O Si Si O Si Si O O O O Si O O O O O Si O O O O O Si Si Si Si O O O O O O O O Si O O Si Si Si O O Si O Si O Hf O O O Hf Hf Hf O O O Hf Hf O O O Hf Hf O O Hf O O O O Hf O O Hf Hf Hf O O O O O O Hf O Hf O O O O O Hf O Hf Hf O Hf O Hf O O O O O O Hf O Hf O O O O O Hf Hf O O O O O Cs Cs Cs Cs O Cs O Cs O Cs Cs", "tags": "101011110110010110111010100010111101110000100001001010100100000101101100222222211122122112121111122112221122211121212121212121212211221212111211111111111111", "positions_angstrom": [[7.701, 2.188, 13.645], [9.276, 6.598, 9.043], [1.463, 10.423, 10.854], [2.996, 5.014, 5.326], [5.929, 2.116, 10.807], [8.895, 8.61, 11.954], [0.099, 5.081, 12.856], [9.934, 0.503, 12.416], [1.563, 6.036, 7.057], [8.605, 6.407, 10.51], [0.99, 0.96, 12.114], [9.256, 2.443, 7.61], [2.486, 1.594, 9.05], [7.688, 10.159, 13.712], [8.118, 1.306, 7.5], [7.648, 0.175, 11.157], [5.217, 5.076, 10.106], [5.619, 5.34, 8.597], [3.856, 0.71, 11.236], [2.795, 0.378, 10.083], [9.524, 3.889, 13.244], [3.418, 9.474, 7.58], [4.175, 3.238, 12.132], [8.483, 7.932, 8.525], [6.424, 1.002, 15.716], [4.455, 5.193, 6.029], [5.246, 6.572, 5.666], [1.819, 4.564, 6.393], [6.762, 0.968, 14.204], [4.248, 5.209, 7.687], [4.83, 1.777, 11.922], [1.186, 3.782, 10.454], [2.705, 4.458, 10.466], [0.299, 4.892, 11.221], [0.328, 7.123, 8.989], [5.787, 5.522, 14.69], [8.593, 10.135, 12.36], [1.082, 2.418, 11.324], [0.644, 3.569, 8.898], [4.739, 2.2, 7.743], [10.146, 8.079, 6.615], [4.772, 8.794, 7.004], [8.527, 7.039, 12.021], [6.522, 4.073, 8.078], [7.016, 1.912, 6.466], [3.622, 9.763, 9.183], [6.17, 6.789, 8.125], [5.408, 1.063, 13.235], [5.922, 2.996, 6.987], [5.887, 7.631, 6.751], [7.402, 1.615, 10.475], [8.675, 8.676, 7.099], [1.83, 0.864, 13.424], [8.685, 10.321, 7.148], [8.414, 2.718, 11.093], [0.257, 4.085, 6.29], [2.465, 3.141, 6.915], [9.655, 6.433, 12.983], [2.119, 8.528, 7.433], [7.323, 1.287, 8.914], [10.026, 3.853, 7.744], [3.101, 0.407, 6.847], [5.366, 3.873, 5.727], [6.063, 5.616, 13.173], [0.922, 7.451, 7.496], [8.157, 3.33, 12.613], [6.942, 4.387, 12.492], [9.201, 5.213, 8.144], [4.118, 4.63, 11.258], [7.026, 6.883, 12.63], [3.167, 1.871, 7.595], [7.318, 8.254, 6.261], [10.737, 2.616, 23.63], [9.382, 9.619, 25.09], [4.131, 6.115, 25.1], [9.382, 6.115, 25.092], [10.75, 6.114, 23.623], [8.08, 4.363, 24.729], [10.75, 9.616, 23.621], [10.503, 6.097, 21.502], [7.753, 0.843, 19.436], [6.664, 6.197, 17.722], [2.835, 7.865, 24.73], [8.087, 7.866, 24.721], [10.478, 7.751, 19.473], [9.323, 0.879, 23.14], [6.932, 2.617, 25.158], [1.332, 2.643, 19.916], [9.134, 7.902, 21.012], [4.074, 4.358, 23.149], [8.052, 6.107, 21.071], [2.827, 0.867, 24.737], [7.952, 9.66, 21.425], [7.761, 8.078, 19.474], [2.71, 6.102, 21.344], [2.494, 4.394, 19.419], [6.547, 9.642, 20.02], [1.68, 2.616, 25.159], [6.602, 4.363, 23.345], [6.548, 2.584, 19.977], [3.906, 4.398, 21.004], [5.498, 6.116, 23.627], [1.354, 4.363, 23.347], [6.942, 6.121, 25.15], [2.541, 1.09, 19.315], [10.507, 2.618, 21.476], [4.086, 7.868, 23.146], [6.601, 0.87, 23.345], [5.485, 2.617, 23.636], [2.726, 2.647, 21.339], [3.809, 0.873, 20.97], [5.226, 6.117, 21.389], [6.943, 9.614, 25.151], [2.498, 7.661, 19.338], [6.612, 7.867, 23.333], [10.528, 0.943, 19.5], [8.08, 0.868, 24.729], [7.75, 4.173, 19.42], [5.497, 9.617, 23.629], [1.234, 9.528, 19.445], [4.123, 2.618, 25.118], [3.853, 7.857, 20.959], [9.324, 4.356, 23.141], [9.108, 4.343, 20.98], [1.69, 6.119, 25.154], [5.203, 9.635, 21.523], [4.131, 9.618, 25.101], [5.238, 2.615, 21.496], [1.354, 0.87, 23.346], [4.072, 0.879, 23.151], [6.569, 6.094, 19.629], [7.982, 2.573, 21.361], [2.829, 4.363, 24.736], [9.374, 2.617, 25.109], [5.269, 0.851, 19.534], [1.364, 7.866, 23.337], [5.236, 8.005, 19.492], [9.337, 7.868, 23.136], [9.17, 0.839, 21.025], [1.287, 6.081, 19.952], [10.481, 9.601, 21.368], [1.69, 9.613, 25.153], [2.743, 9.622, 20.941], [5.258, 4.268, 19.49], [1.369, 5.194, 13.747], [9.54, 1.13, 16.916], [4.033, 10.328, 17.123], [1.273, 8.472, 14.405], [5.49, 8.524, 10.917], [4.59, 5.749, 12.345], [2.958, 3.173, 14.891], [10.511, 4.36, 19.486], [4.043, 6.258, 17.086], [1.16, 9.583, 17.497], [7.471, 3.984, 16.421], [8.762, 7.676, 16.908]]}, "run_times": ["melt and quench of 2 cells with the learned potential PET-MAD, 64 runs (156 atoms): 2,062 to 5,764 s each on 4 vCPUs (AMD EPYC, Intel Xeon).", "r²SCAN relaxation, 125 runs (156 atoms): 145 to 1,074 s each on 16 vCPUs (AMD EPYC, Intel Xeon).", "HSE06 single point, 4 runs (156 atoms): 440 to 993 s each on 16 vCPUs (AMD EPYC, Intel Xeon)."]}